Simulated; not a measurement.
{"film": "Ti5Si3", "face": "Ti₅Si₃(0001)", "precursor": "TiI4", "co_reactants": ["SiHCl3", "H2"], "about": "A calculated cycle of thermal atomic layer deposition (ALD), in growth on one face of the film itself, so it says nothing of nucleation on another material. Its values are calculated, and use a measurement only where they say so. The precursor and the process may never have been tried, and volatility wasn't calculated. * marks an adsorbed species, (g) a gas and (s) a solid. Formulas show which atoms are joined, and no multiple bonds.", "caveat": "In rev-vdW-DF2's tests of this slab with Cl, CO and an adatom, a finer k-mesh than the energies' moved an energy of adsorption by up to 0.005 eV (0.2%), and more held layers by 0.08 eV (3.8%), where the percentages are of those energies' mean size. The moments lie in the slab's held underside, and the calculated crystal has none. They vary by a few μB a cell with the method and the k-mesh, at little cost in energy. r²SCAN+rVV10 would make the clean slab a stronger magnet, and 10 meV an atom lower than without spin, but that state isn't used.", "series": ["Thermal ALD on Ti₅Si₃(0001) with SiHCl3 and then H2, in which the metal's precursor changes", "Thermal ALD on Ti₅Si₃(0001) from TiI4, in which the co-reactant changes", "Thermal ALD from TiI4 and SiHCl3 and then H2, in which the film or its face changes"], "conditions": "TiI4 at 10 Pa for 2 s, then SiHCl3 at 100 Pa for 10 s, then H2 at 100 Pa for 10 s, each followed by 5 s in vacuum.", "method": {"slab": "The slab was cut from the crystal at rev-vdW-DF2's lattice (a = 7.444, c = 5.105 Å), and is 7.7 Å thick, with its lowest 53% of atoms held and Si and Ti outermost. In rev-vdW-DF2 it had the lowest surface energy of 13 endings of 3 low-index faces that aren't polar, each in its smallest cell, at chemical potentials midway between those of the film's equilibria with its two neighbouring solids. It's a magnet in rev-vdW-DF2, with up to 0.3 μB on an atom, and the learned potentials that proposed its structures take no spin.", "dft": "Plane-wave PAW DFT in our DFT code. Each adsorbed fragment and each step was calculated alone on a slab about 11 to 14 Å wide. Learned potentials proposed poses and paths, and rev-vdW-DF2 gave the structures and the adsorbates' harmonic vibrations. r²SCAN+rVV10, optB88-vdW and RPBE are single points on those. optB88-vdW is close kin to rev-vdW-DF2, so their agreement shows little. RPBE has no dispersion, and can leave a molecule unbound on those structures, which acts as a false barrier to its landing, so its kinetics means little for bulky precursors. r²SCAN+rVV10 would make this slab a magnet, so for states with a moment it ran without spin, and rev-vdW-DF2's change with spin was added. ", "network": "The steps were listed by rule: the loss of each ligand, the scissions of small fragments, chosen transfers of H and of ligands, and the ways to volatile products. A step outside that list may be faster. A metal complex or silane that any of our cycles doses is taken only in the pose in which it lands, even where a step makes it on the face. Some have a form that is lower by 0.2 to about 2 eV, so such a step can be far too slow.", "rates": "Harmonic transition-state theory, on the adsorbates' own modes less a saddle's lowest, with those under 50 cm⁻¹ raised to that, and ideal gases with their full entropy. There's no tunnelling, and equivalent paths count once. Diffusion and a molecule's landing in its adsorbed state are assumed to have no barrier. An atom joins or leaves a solid, with no barrier, as a bare adatom. On a flat face a lone one usually lies well above the solid, so the last ligand may leave more easily at a real step or island. A metal atom can also do so with one of the face's O, as at a kink, and in a further run with one halogen. Either can give etching, which may or may not be real. Where DFT's layers of a compound film's own elements, or of Al or Zn, gather into islands, atoms also pass straight between those and the solids, which can speed etching as well as growth, though a step's values are a lone adatom's. Other atoms first have to leave theirs.", "simulation": "Our own mean-field rate equations, with 15 sites a nm² and nothing fitted to measurements, ran from the clean face for up to 100 cycles. Residues can go on building up for thousands, so even a growth that isn't marked as still changing may later fall, or stop. By-products never return, one with a metal, Si or B but no C or H leaves no faster than its vapour pressure in that functional allows (where it isn't also a reactant, and the calculated solids and 100 Pa of O2 can make it up; RPBE's is often many powers of ten above the others', and can give false etching), and the face keeps its structure. In a cycle, residues stay on top and block the face, and a solid that their chemical potentials favour is only noted. The precursor was also run by itself, on the steps that all its cycles on this face share, and once more with its metal's carbides, nitrides, oxides and phosphides free to grow and one atomic layer of the film within reach. Any carbon of its own can also become graphite, with no barrier, in a third such run, and in no other. In those three its own O, and its N except on a nitride, are crowded as its other fragments are. No other solid has a surface of its own, so the model can miss the growth of an oxide that ends a real window. The cycles ended sooner only where they repeated exactly, or were very slow to integrate. Any others are marked as still changing if their deposit varied by over 5% plus 0.005 atoms a nm² in the last 30, unless they swing. A swing's mean can depend on the time steps. The metal and each calculated compound of the film's two elements can grow, with no barrier to nucleation or to mixing, though a bare metal atom reaches a compound only through its pure solid, and one atomic layer of the earlier film can react in each cycle, or in the whole of a reactant's run by itself. Many windows rest on that depth. Si or B that nothing takes up stays adsorbed, so its dose limits itself by assumption. Bare foreign adatoms that are under 1e-20 a site name no solid, unless the face also holds islands of them, or bare carbon chains. A gas whose solids weren't calculated is assumed to have another halide's vapour pressure: TiI3 takes TiBr3's. In rev-vdW-DF2 at 300 °C, 37 pairs of one metal's like chlorides, bromides and iodides, of which at least one was under 100 Pa, differed by a mean 0.8 powers of ten (6% of the free energy of vaporisation), and Mo's and Rh's fluorides by up to 4.", "crowding": "A fragment's binding weakens as in DFT's layers of it, or of one with the same two or more atoms other than H, and steeply beyond the densest, which a small cell can make too sharp for a large ligand. Any other, and NH3, is raised by the layer's spreading pressure times its van der Waals footprint, and if it's volatile by at most its binding. Any attraction in DFT's layers is left out, unless single atoms gather into islands. A gas with a calculated vapour pressure counts as volatile above 1e-4 Pa, a sharp switch that can itself start or stop the growth. Only this cycle's own layers lend their curves, so another cycle on this face may crowd the same fragment differently. A molecule that may lie on top of the layer takes almost no room, so one that evaporates slowly can pile up past a layer. A metal complex's saddle is raised as its reactants are, and any other by the mean of its two sides. There are no hydrogen bonds between unlike species, so NH3 and H2O are hindered too much. In 5678 of our rev-vdW-DF2 calculations of a fragment or a saddle in a layer of another, made after this rule was chosen, the mean rise was 0.52 eV, and 0.80 eV by this rule, whose mean error was 0.50 eV (77% of the rises' mean size). 40% of those layers were of O, CO, Cl or F, and 75% on pure metals. A full layer can jam, since a step's products need their whole size in it, which can give a false lack of growth. Growth can be very sensitive to those sizes: making one residue 7% smaller cut one cycle's a hundredfold, and giving fragments that differ only in H their own sizes, in place of one, moved some onsets by over 200 K, in several functionals alike. The model also assumes that H crowds only H, that bare metal atoms crowd only each other, that a co-reactant's own O, N, halogen, Si, B, Al or Zn species crowd only each other (but for O beside a halide or oxide precursor), and that all the rest crowd each other. In DFT's layers those groups do crowd each other. The assumption stands in for a real layer's defects and for reactions on top of it, so the groups' amounts can add up to more than a real face holds. One further run has a single group."}, "checks_against_measurements": ["This model missed our pass mark against published processes (70% of each outcome right, and temperatures within 50 K, better than guessing their median and 75% in order). So did an earlier version, whose cases guided its changes. It ran at its own doses, on flat faces, and is fitted to no case, but wasn't built blind to any. Growth counted, self-limited or not, at any temperature that the paper tried, unless one foreign solid stayed favoured. The figures are rev-vdW-DF2's. Its new cases are too few for a pass. Of 6 processes that grew the metal, it grew it in 3, but all of those are just old cases with one more dose. In 6 that grew an oxide or a nitride, it grew no metal, but nothing else either. For 7 precursors, its temperatures of decomposition were a mean 219 K from the published ones (42% of the absolute temperature; +162 K with its sign), or 120 K (23%; +40 K) if their carbon can become graphite, against 85 K for guessing their median. Many of the published ones are only upper bounds, and one is disputed. On the old cases, which are no test of the changes, it grew the metal in 19 of the 24 that did (RPBE in 4, and rev-vdW-DF2 in 2 if every adsorbate crowds every other), and wrongly in 3 of the 11 that didn't. It was off by 78 K (16%; +58 K) in 18 lowest reported temperatures of growth, against 47 K for guessing, and by 267 K (50%; +255 K) in 8 of decomposition, or 126 K (24%; +37 K) with graphite, against 86 K. Temperatures outside 50 to 650 °C count as those ends, and without graphite 9 of the 15 precursors didn't decompose below 650 °C. Most of the processes that grew the metal burn the ligands of Ru, Rh or Ir, and none confirms the model's growth from a chloride, or of a silicide or an aluminide.", "The model also missed our pass mark on published processes for Co, Cu, Ni, Pt, W and four nitrides, with no silicide or aluminide among them. They were listed beforehand, but the model was then changed after runs on closely related cycles, and a few weren't calculated. In rev-vdW-DF2 it grew the metal in 13 of 15 that did (7 if every adsorbate crowds every other, and 4 in RPBE), though two of those were only a Cu precursor's own decomposition. The count stayed at 13 until more of nitrogen's steps were added, which made it 14, but that came after these results had been seen, so the gain is no test. It grew the metal in just 2 of 12 more that had been set aside as poorer tests. It grew a conducting nitride in 2 of 10 that did, and only from 450 °C. Of 28 that gave an oxide, another nitride or nothing, it wrongly grew the conductor in 11 (4 with that crowding), and nothing in 14. With O₂ or O₃ as the only co-reactant, all 12 processes of Co, Cu, Ni and W really gave oxides, but it gave the metal in 7. It was off by a mean 122 K (23% of the absolute temperature; +89 K with its sign) in 11 lowest reported temperatures of growth, most of all on the nitrides, against 79 K for guessing their median. In 11 temperatures of decomposition, many only bounds and none on Cu or Ni, it was off by 264 K (51%; +264 K), or 135 K (26%; +84 K) with graphite, against 66 K. Those figures count as 650 °C the 2 that didn't grow below that, and the 7 that didn't decompose (1 with graphite).", "Against the tabulated enthalpies of 26 whole reactions of 12 precursors (halides, carbonyls and RuO₄), for each molecule of precursor, the mean absolute error was 1.57 eV (47% of the mean size) in rev-vdW-DF2, 1.59 (47%) in r²SCAN+rVV10, 1.94 (57%) in optB88-vdW and 1.76 (52%) in RPBE. Every one was too far uphill in every method, so the methods' spread doesn't show this error. VASP repeated three of them in all but RPBE, and was a further 0.05 to 0.36 eV uphill (2% to 13% of the error). In rev-vdW-DF2, 93 differences between them of over 0.3 eV (5.1 on average) were 15% off, and 95% had the right sign. So rev-vdW-DF2 missed our pass mark (0.5 eV and 15%). For 3 that burn two precursors' ligands, the mean absolute error was 5.53 eV (8.9% of the mean size) in rev-vdW-DF2, 4.46 (7.1%) in r²SCAN+rVV10, 5.67 (9.1%) in optB88-vdW and 4.88 (7.8%) in RPBE. So rev-vdW-DF2 missed our pass mark (the same).", "Against 15 barriers of small molecules on Ru, Rh, Ir and NiAl, derived from measurements (three are those of functionals that match molecular beams, one of them RPBE), the mean absolute error was 0.41 eV (46% of the mean size) in rev-vdW-DF2, 0.50 (55%) in r²SCAN+rVV10, 0.35 (39%) in optB88-vdW and 0.16 (18%) in RPBE. On average rev-vdW-DF2 put the 7 from the gas 0.56 eV (77%) too low, the 5 splittings on the surface 0.29 eV (31%) too low and the 3 recombinations 0.28 eV (22%) too high. In rev-vdW-DF2, 29 differences between them of over 0.2 eV (0.87 on average) were 58% off, and 86% had the right sign. So rev-vdW-DF2 missed our pass mark (0.2 eV and 25%, with differences under 50% off and 85% right in sign). RPBE met it. Trends between faces are barely tested. No measured case had a halogen, a precursor or a large ligand, or was on Mo or a silicide.", "Against 9 binding energies of H, O and small molecules on Ru, Rh and Ir, derived from measurements, the mean absolute error was 0.33 eV (29% of the mean size) in rev-vdW-DF2, 0.49 (43%) in r²SCAN+rVV10, 0.33 (29%) in optB88-vdW and 0.29 (25%) in RPBE. In rev-vdW-DF2, all of them were too strong. RPBE's error is mostly that of NH₃ and two alkanes, which it binds too weakly or not at all. In rev-vdW-DF2, 7 differences between them of over 0.2 eV (0.61 on average) were 25% off, and 100% had the right sign. So rev-vdW-DF2 missed our pass mark (0.2 eV and 25%, with differences under 50% off and 85% right in sign). Trends between faces are barely tested. No measured case had a halogen, a precursor or a large ligand, or was on Mo or a compound."], "this_network": {"fragments": 48, "steps": {"with a saddle": 49, "with no saddle on their lowest proposed path": 9, "with an estimated top": 5, "dropped, since a fragment of theirs falls apart by itself": 4, "left out for want of a value": 2}, "layers": 8, "left_out": ["TiI* + H* → Ti* + HI*", "TiI2* + H* → TiI* + HI*"]}, "how_steps_are_given": "Each functional's list is the reaction energy and the barrier (electronic, in eV), and log10 of the rate constant per second at 200, 300 and 400 °C. All are for the bare face, and count from reactants that lie apart, so crowding changes them. A rate is the constant times each reactant's coverage, and a landing's is for one site at its dose's pressure. The bonds and the prefactor are rev-vdW-DF2's, and the prefactor goes with the electronic barrier at 300 °C. The lists of fastest steps rank only scissions, chosen transfers and desorption, and not additions or most other reverse steps, which may be faster.", "cycle": {"simulation": "rev-vdW-DF2's at 400 °C", "outcome": "etching; a dose converts or removes nearly all of the main solid within reach, so the amounts may depend on that assumed depth", "route": "A closed route for one unit of film, which doesn't run at any useful rate. It's pieced together from the commonest steps in any of that simulation's cycles, with a preference for taking up a co-reactant and for ordinary by-products. On balance this route takes up no H2.", "net": {"reaction": "5 TiI4(g) + 32 SiHCl3(g) → Ti5Si3(s) + 9 SiCl4(g) + 20 SiCl3I(g) + 16 H2(g)", "electronic energy, and free energy at 200, 300 and 400 °C with each gas at 1 bar, in eV": {"rev-vdW-DF2": [4.63, 1.5, 0.98, 0.44], "r²SCAN+rVV10": [5.09, 1.96, 1.43, 0.9], "optB88-vdW": [6.15, 3.02, 2.49, 1.95], "RPBE": [7.31, 4.18, 3.66, 3.12]}, "agreement": "The functionals agree on the sign at 300 °C, where they differ by up to 2.68 eV, or 125% of its mean size.", "by_other_methods": {"about": "Enthalpy at 298 K, partly from measurement. The gases and the solid's free atoms are in each method, in Gaussians, with rev-vdW-DF2's vibrations. The atoms condense by their elements' measured enthalpies of sublimation (CRC Handbook, 2000), and a compound forms from its elements in rev-vdW-DF2. It has no spin–orbit coupling, whose lowering of a heavy atom would put deposition further downhill. No rate or simulation uses it. Against the tabulated enthalpies of 12 reductions of gaseous halides and oxides by H₂, the mean absolute error was 0.46 eV (20% of the mean size) in ωB97M-V, 0.55 (23%) in ωB97M(2) and 0.35 (15%) in CCSD(T). So ωB97M-V missed our pass mark (0.5 eV and 15%). On the 26 reactions by which the slabs' methods were checked, the mean absolute error was 0.72 eV (21% of the mean size) in ωB97M-V, 0.85 (25%) in ωB97M(2) and 0.32 (9.4%) in CCSD(T). On the 3 that burn ligands, the mean absolute error was 1.68 eV (2.7% of the mean size) in ωB97M-V, 1.68 (2.7%) in ωB97M(2) and 0.32 (2.1%) in CCSD(T) (on the 1 that gave a value). No scored case had Rh or Ir.", "enthalpy_at_25_°C_eV": {"CCSD(T)": 2.47, "ωB97M-V": -2.05, "ωB97M(2)": 3.03}}}, "doses": [{"dose": "TiI4", "sum": "4/3 Ti5Si3(s) + 5 TiI4(g) → Ti5Si4(s) + 20/3 TiI3*", "steps": [{"step": "TiI4(g) → TiI4*", "times": "5", "rev-vdW-DF2": [-3.63, 0.0, 3.5, 3.5, 3.5], "r²SCAN+rVV10": [-3.75, 0.0, 3.5, 3.5, 3.5], "optB88-vdW": [-3.55, 0.0, 3.5, 3.5, 3.5], "RPBE": [-1.66, 0.0, 3.5, 3.5, 3.5]}, {"step": "TiI4* → TiI3* + I*, with no saddle by assumption", "times": "5", "note": "Many starts of TiI4* fell apart as they relaxed on the learned potential PET-MAD, so the simulation lets it split and rejoin with no saddle, beside any path that has one. DFT didn't test that.", "reaction_energy_eV": {"rev-vdW-DF2": -2.18, "r²SCAN+rVV10": -2.31, "optB88-vdW": -2.14, "RPBE": -2.34}}, {"step": "1/3 Ti5Si3(s) → 5/3 Ti(s) + Si*", "reaction_energy_eV": {"rev-vdW-DF2": 1.81, "r²SCAN+rVV10": 2.02, "optB88-vdW": 1.73, "RPBE": 1.91}}, {"step": "Ti(s) → Ti*", "times": "5/3", "reaction_energy_eV": {"rev-vdW-DF2": 0.0, "r²SCAN+rVV10": 0.03, "optB88-vdW": 0.03, "RPBE": -0.03}}, {"step": "Ti* + I* → TiI*", "times": "5/3", "rev-vdW-DF2": [0.4, 0.5, 7.3, 8.2, 8.9], "r²SCAN+rVV10": [0.4, 0.52, 7.1, 8.1, 8.8], "optB88-vdW": [0.36, 0.47, 7.6, 8.5, 9.1], "RPBE": [0.2, 0.37, 8.6, 9.3, 9.8], "bonds_at_the_saddle": "Ti–I 2.94 Å", "log10_prefactor": 12.6}, {"step": "TiI* + I* → TiI2*", "times": "5/3", "rev-vdW-DF2": [0.55, 0.59, 6.2, 7.3, 8.1], "r²SCAN+rVV10": [0.57, 0.62, 5.9, 7.0, 7.9], "optB88-vdW": [0.5, 0.55, 6.6, 7.7, 8.4], "RPBE": [0.43, 0.51, 7.1, 8.1, 8.7], "bonds_at_the_saddle": "Ti–I 2.92 Å", "log10_prefactor": 12.5}, {"step": "TiI2* + I* → TiI3*", "times": "5/3", "rev-vdW-DF2": [0.57, 0.61, 6.0, 7.1, 7.9], "r²SCAN+rVV10": [0.59, 0.64, 5.8, 7.0, 7.8], "optB88-vdW": [0.53, 0.58, 6.4, 7.5, 8.2], "RPBE": [0.5, 0.58, 6.4, 7.4, 8.2], "bonds_at_the_saddle": "Ti–I 2.93 Å", "log10_prefactor": 12.5}, {"step": "Ti5Si3(s) + Si* → Ti5Si4(s)", "reaction_energy_eV": {"rev-vdW-DF2": -0.73, "r²SCAN+rVV10": -0.78, "optB88-vdW": -0.71, "RPBE": -0.79}}]}, {"dose": "SiHCl3", "sum": "Ti5Si4(s) + 20/3 TiI3* + 32 SiHCl3(g) → 7/3 Ti5Si3(s) + 9 SiCl4(g) + 20 SiCl3I(g) + 16 H2(g)", "steps": [{"step": "SiHCl3(g) → SiHCl3*", "times": "32", "rev-vdW-DF2": [-2.62, 0.0, 4.8, 4.8, 4.8], "r²SCAN+rVV10": [-2.68, 0.0, 4.8, 4.8, 4.8], "optB88-vdW": [-2.58, 0.0, 4.8, 4.8, 4.8], "RPBE": [-1.41, 0.0, 4.8, 4.8, 4.8]}, {"step": "SiHCl3* → SiHCl2* + Cl*", "times": "3", "rev-vdW-DF2": [-1.95, 0.05, 12.3, 12.4, 12.5], "r²SCAN+rVV10": [-2.05, 0.11, 11.7, 11.9, 12.1], "optB88-vdW": [-1.89, 0.02, 12.7, 12.7, 12.8], "RPBE": [-1.64, 0.17, 11.0, 11.3, 11.6], "bonds_at_the_saddle": "Cl–Si 2.46 Å", "log10_prefactor": 12.9}, {"step": "SiHCl3* → SiCl3* + H*", "times": "29", "rev-vdW-DF2": [-1.44, 0.3, 9.7, 10.2, 10.6], "r²SCAN+rVV10": [-1.54, 0.3, 9.7, 10.2, 10.6], "optB88-vdW": [-1.39, 0.33, 9.4, 10.0, 10.3], "RPBE": [-1.26, 0.35, 9.2, 9.8, 10.2], "bonds_at_the_saddle": "Si–H 2.09 Å", "log10_prefactor": 12.9}, {"step": "TiI3* → TiI2* + I*", "times": "20/3", "rev-vdW-DF2": [-0.57, 0.04, 11.8, 11.9, 12.0], "r²SCAN+rVV10": [-0.59, 0.05, 11.8, 11.9, 11.9], "optB88-vdW": [-0.53, 0.05, 11.7, 11.8, 11.9], "RPBE": [-0.5, 0.08, 11.4, 11.6, 11.7], "bonds_at_the_saddle": "Ti–I 2.93 Å", "log10_prefactor": 12.3}, {"step": "SiHCl2* → SiHCl* + Cl*", "times": "3", "note": "Its lowest proposed path had no saddle. Any further barrier is the height of a pose on that path over the lowest one.", "rev-vdW-DF2": [-1.31, 0.41, 9.6, 10.4, 11.0], "r²SCAN+rVV10": [-1.31, 0.49, 8.7, 9.7, 10.5], "optB88-vdW": [-1.31, 0.35, 10.2, 10.9, 11.5], "RPBE": [-1.1, 0.24, 11.4, 11.9, 12.3], "log10_prefactor": 14.0}, {"step": "TiI2* → TiI* + I*", "times": "20/3", "rev-vdW-DF2": [-0.55, 0.05, 11.7, 11.8, 11.9], "r²SCAN+rVV10": [-0.57, 0.06, 11.6, 11.7, 11.8], "optB88-vdW": [-0.5, 0.05, 11.7, 11.8, 11.9], "RPBE": [-0.43, 0.08, 11.4, 11.5, 11.7], "bonds_at_the_saddle": "Ti–I 2.92 Å", "log10_prefactor": 12.2}, {"step": "SiHCl* → SiH* + Cl*", "times": "3", "note": "Its lowest proposed path only rose, with no saddle, so the barrier is a lower bound for that path.", "rev-vdW-DF2": [-1.1, 0.15, 11.4, 11.7, 11.9], "r²SCAN+rVV10": [-1.14, 0.19, 11.0, 11.3, 11.6], "optB88-vdW": [-1.07, 0.12, 11.7, 11.9, 12.1], "RPBE": [-0.89, 0.15, 11.4, 11.7, 11.9], "log10_prefactor": 13.0}, {"step": "SiCl3* + Cl* → SiCl4*", "times": "9", "rev-vdW-DF2": [2.46, 2.48, -13.1, -8.5, -5.3], "r²SCAN+rVV10": [2.62, 2.65, -15.0, -10.1, -6.6], "optB88-vdW": [2.39, 2.4, -12.3, -7.8, -4.7], "RPBE": [2.21, 2.21, -10.3, -6.2, -3.3], "bonds_at_the_saddle": "Cl–Si 2.79 Å", "log10_prefactor": 13.2}, {"step": "SiCl4* → SiCl4(g)", "times": "9", "rev-vdW-DF2": [2.35, 2.35, -8.3, -4.1, -1.2], "r²SCAN+rVV10": [2.31, 2.31, -7.9, -3.8, -0.9], "optB88-vdW": [2.35, 2.35, -8.2, -4.1, -1.1], "RPBE": [0.93, 0.93, 6.8, 8.4, 9.4], "log10_prefactor": 16.6}, {"step": "Ti5Si4(s) → Ti5Si3(s) + Si*", "reaction_energy_eV": {"rev-vdW-DF2": 0.73, "r²SCAN+rVV10": 0.78, "optB88-vdW": 0.71, "RPBE": 0.79}}, {"step": "TiI* → Ti* + I*", "times": "20/3", "rev-vdW-DF2": [-0.4, 0.1, 11.2, 11.4, 11.5], "r²SCAN+rVV10": [-0.4, 0.12, 11.0, 11.2, 11.4], "optB88-vdW": [-0.36, 0.11, 11.1, 11.3, 11.4], "RPBE": [-0.2, 0.17, 10.5, 10.8, 11.0], "bonds_at_the_saddle": "Ti–I 2.94 Å", "log10_prefactor": 12.3}, {"step": "SiCl3* + I* → SiCl3I*, with no saddle by assumption", "times": "20", "note": "Many starts of SiCl3I* fell apart as they relaxed on the learned potential PET-MAD, so the simulation lets it split and rejoin with no saddle, beside any path that has one. DFT didn't test that.", "reaction_energy_eV": {"rev-vdW-DF2": 2.48, "r²SCAN+rVV10": 2.68, "optB88-vdW": 2.41, "RPBE": 2.28}}, {"step": "SiCl3I* → SiCl3I(g)", "times": "20", "rev-vdW-DF2": [2.61, 2.61, -10.2, -5.5, -2.3], "r²SCAN+rVV10": [2.59, 2.59, -9.9, -5.3, -2.1], "optB88-vdW": [2.61, 2.61, -10.2, -5.5, -2.3], "RPBE": [1.11, 1.11, 5.7, 7.6, 8.9], "log10_prefactor": 17.4}, {"step": "SiH* → Si* + H*", "times": "3", "rev-vdW-DF2": [-0.9, 0.25, 10.6, 11.0, 11.3], "r²SCAN+rVV10": [-0.99, 0.23, 10.7, 11.1, 11.4], "optB88-vdW": [-0.88, 0.27, 10.3, 10.7, 11.1], "RPBE": [-0.83, 0.26, 10.5, 10.9, 11.2], "bonds_at_the_saddle": "Si–H 2.11 Å", "log10_prefactor": 13.2}, {"step": "2 H* → H2*", "times": "16", "rev-vdW-DF2": [2.3, 2.41, -12.1, -7.6, -4.4], "r²SCAN+rVV10": [2.49, 2.59, -14.1, -9.2, -5.8], "optB88-vdW": [2.28, 2.4, -12.1, -7.5, -4.4], "RPBE": [2.16, 2.29, -10.9, -6.5, -3.5], "bonds_at_the_saddle": "H–H 0.84 Å", "log10_prefactor": 13.6}, {"step": "H2* → H2(g)", "times": "16", "rev-vdW-DF2": [0.38, 0.38, 10.9, 11.4, 11.8], "r²SCAN+rVV10": [0.42, 0.42, 10.5, 11.1, 11.5], "optB88-vdW": [0.36, 0.36, 11.2, 11.7, 12.0], "RPBE": [0.17, 0.17, 13.0, 13.1, 13.1], "log10_prefactor": 14.8}, {"step": "Ti* → Ti(s)", "times": "20/3", "reaction_energy_eV": {"rev-vdW-DF2": 0.0, "r²SCAN+rVV10": -0.03, "optB88-vdW": -0.03, "RPBE": 0.03}}, {"step": "Ti(s) + Si* → TiSi(s)", "times": "20/3", "reaction_energy_eV": {"rev-vdW-DF2": -1.29, "r²SCAN+rVV10": -1.45, "optB88-vdW": -1.22, "RPBE": -1.39}}, {"step": "5/2 TiSi(s) → 1/2 Ti5Si3(s) + Si*", "times": "8/3", "reaction_energy_eV": {"rev-vdW-DF2": 0.51, "r²SCAN+rVV10": 0.6, "optB88-vdW": 0.47, "RPBE": 0.6}}]}]}, "competing_reactions": {"fastest_steps_of_each_reactant_and_ligand": {"TiI4*": [{"step": "TiI4* → TiI3* + I*", "note": "Its lowest proposed path had no saddle. Any further barrier is the height of a pose on that path over the lowest one. In DFT further bonds parted beyond its top.", "rev-vdW-DF2": [-2.18, 0.0, 13.0, 12.9, 12.8], "r²SCAN+rVV10": [-2.31, 0.0, 13.0, 13.1, 13.1], "optB88-vdW": [-2.14, 0.0, 13.0, 12.9, 12.8], "RPBE": [-2.34, 0.0, 12.8, 12.7, 12.6], "log10_prefactor": 12.9}, {"step": "TiI4* + Si* → TiI3* + SiI*", "note": "Its top isn't a converged saddle, but is held where a learned potential's was.", "rev-vdW-DF2": [-0.79, 0.57, 6.3, 7.3, 8.1], "r²SCAN+rVV10": [-0.81, 0.61, 5.9, 7.0, 7.8], "optB88-vdW": [-0.76, 0.49, 7.2, 8.1, 8.7], "RPBE": [-1.14, 0.44, 7.7, 8.5, 9.1], "log10_prefactor": 12.4}, {"step": "TiI4* + SiCl3* → TiI3* + SiCl3I*", "rev-vdW-DF2": [0.3, 1.58, -4.3, -1.4, 0.7], "r²SCAN+rVV10": [0.36, 1.72, -5.8, -2.6, -0.4], "optB88-vdW": [0.27, 1.51, -3.5, -0.7, 1.2], "RPBE": [-0.06, 1.65, -5.1, -2.0, 0.1], "bonds_at_the_saddle": "Ti–I 3.81 Å, I–Si 2.65 Å", "log10_prefactor": 12.5}, {"step": "TiI4* → TiI4(g)", "rev-vdW-DF2": [3.63, 3.63, -20.2, -13.7, -9.1], "r²SCAN+rVV10": [3.75, 3.75, -21.4, -14.7, -9.9], "optB88-vdW": [3.55, 3.55, -19.3, -12.9, -8.5], "RPBE": [1.66, 1.66, 0.8, 3.7, 5.7], "log10_prefactor": 18.3}], "SiHCl3*": [{"step": "SiHCl3* → SiHCl2* + Cl*", "values": "as above"}, {"step": "SiHCl3* → SiCl3* + H*", "values": "as above"}, {"step": "SiHCl3* → SiHCl3(g)", "rev-vdW-DF2": [2.62, 2.62, -10.5, -5.7, -2.4], "r²SCAN+rVV10": [2.68, 2.68, -11.1, -6.3, -2.9], "optB88-vdW": [2.58, 2.58, -10.0, -5.3, -2.1], "RPBE": [1.41, 1.41, 2.5, 4.9, 6.6], "log10_prefactor": 17.3}], "H2*": [{"step": "H2* → 2 H*", "rev-vdW-DF2": [-2.3, 0.1, 11.6, 11.7, 11.8], "r²SCAN+rVV10": [-2.49, 0.1, 11.6, 11.8, 11.9], "optB88-vdW": [-2.28, 0.12, 11.4, 11.6, 11.7], "RPBE": [-2.16, 0.12, 11.4, 11.6, 11.7], "bonds_at_the_saddle": "H–H 0.84 Å", "log10_prefactor": 12.7}, {"step": "H2* → H2(g)", "values": "as above"}, {"step": "H2* + I* → HI* + H*", "rev-vdW-DF2": [1.14, 2.69, -15.5, -10.7, -7.4], "r²SCAN+rVV10": [1.2, 2.86, -17.3, -12.2, -8.6], "optB88-vdW": [1.17, 2.71, -15.7, -10.9, -7.5], "RPBE": [1.14, 2.65, -15.1, -10.4, -7.1], "bonds_at_the_saddle": "H–H 1.93 Å, H–I 1.78 Å", "log10_prefactor": 12.9}]}, "the_precursor_alone": {"about": "One dose and purge of the precursor on the clean face at 400 °C, in rev-vdW-DF2's simulation.", "gases_given_off_less_taken_up_per_nm2": {"TiI3(g)": 7.5, "TiI4(g)": -7.5}, "left_on_each_nm2": {"TiI3*": 2.4, "SiI2*": 0.13}, "doubt": "For its gases to leave at 400 °C, the model's crowding has to weaken their binding: TiI3's by at least 2.3 eV. On a real face they may stay, or react in another way.", "one_of_its_routes": "4/15 Ti5Si3(s) + TiI4(g) → 1/5 Ti5Si4(s) + 4/3 TiI3(g)", "steps": [{"step": "TiI4(g) → TiI4*", "values": "as above"}, {"step": "TiI4* → TiI3* + I*, with no saddle by assumption", "values": "as above"}, {"step": "TiI3* → TiI3(g)", "times": "4/3", "rev-vdW-DF2": [4.95, 4.95, -33.7, -24.7, -18.4], "r²SCAN+rVV10": [4.9, 4.9, -33.2, -24.3, -18.1], "optB88-vdW": [4.84, 4.84, -32.5, -23.7, -17.6], "RPBE": [3.4, 3.4, -17.2, -11.1, -6.8], "log10_prefactor": 18.8}, {"step": "TiI2* + I* → TiI3*", "times": "1/3", "values": "as above"}, {"step": "1/2 TiSi2(s) → 1/2 Ti(s) + Si*", "times": "2/3", "reaction_energy_eV": {"rev-vdW-DF2": 0.57, "r²SCAN+rVV10": 0.64, "optB88-vdW": 0.48, "RPBE": 0.68}}, {"step": "Ti(s) → Ti*", "times": "1/3", "values": "as above"}, {"step": "Ti* + I* → TiI*", "times": "1/3", "values": "as above"}, {"step": "TiI* + I* → TiI2*", "times": "1/3", "values": "as above"}, {"step": "Ti5Si3(s) + Si* → Ti5Si4(s)", "times": "1/5", "values": "as above"}, {"step": "1/7 Ti5Si3(s) + Si* → 5/7 TiSi2(s)", "times": "7/15", "reaction_energy_eV": {"rev-vdW-DF2": -0.04, "r²SCAN+rVV10": -0.05, "optB88-vdW": 0.05, "RPBE": -0.16}}]}, "by_thermodynamics": {"about": "Each reactant's most favourable overall reaction by itself or with the film, whatever its rate, among the calculated solids and this network's gases, by rev-vdW-DF2's free energy at 300 °C.", "TiI4": "none", "SiHCl3": {"reaction": "13/5 Ti5Si3(s) + SiHCl3(g) → 11/5 Ti5Si4(s) + 3/2 TiCl2(s) + 1/2 TiH2(s)", "electronic energy, and free energy at 200, 300 and 400 °C with each gas at 1 bar, in eV": {"rev-vdW-DF2": [-3.47, -2.26, -2.03, -1.79], "r²SCAN+rVV10": [-3.56, -2.35, -2.11, -1.88], "optB88-vdW": [-3.7, -2.49, -2.25, -2.01], "RPBE": [-1.54, -0.33, -0.09, 0.15]}, "agreement": "The functionals agree on the sign at 300 °C, where they differ by up to 2.16 eV, or 133% of its mean size."}, "H2": "none"}, "decomposition_in_the_gas": {"method": "Single points in Gaussian bases in our DFT code, on PBE0-D3(BJ) structures, for the single steps that a search with the learned potential OrbMol-v2 found likeliest. Saddles have transition-state theory's rates, and bonds that break without one a ceiling, from rejoining at every collision. The rates are for 10 Pa of the vapour in 100 Pa of N2, and are forward ones alone, so less is lost where the products rejoin. Surfaces, chains and routes of several steps aren't counted, and can be far faster. Against 5 measured rates of silanes' and aluminium alkyls' eliminations at high pressure, the rates were off by a mean factor of 18.1 in ωB97M-V, 19.8 in PBE0-D3(BJ) and 86.0 in r²SCAN-D4. As free-energy barriers, in ωB97M-V, 8 differences between them of over 0.2 eV (0.68 on average) were 29% off, and 100% had the right sign. So ωB97M-V missed our pass mark (tenfold, with differences under 50% off and 85% right in sign). No transition metal's rate was checked, nor the slowing at low pressure. These rates aren't in the simulation.", "TiI4": {"fastest_at_400_°C": "TiI4 → TiI3 + I", "doubts": ["Some of these results are doubtful; see the notes after them."], "log10 of a ceiling on the calculated channels' forward rate per second at 200, 300 and 400 °C": {"ωB97M-V": [-5.8, -2.7, -0.6], "PBE0-D3(BJ)": [-9.5, -5.7, -3.1], "r²SCAN-D4": [-12.3, -7.9, -4.9], "ωB97M(2)": [-12.8, -8.3, -5.2], "CCSD(T)": [-11.4, -7.2, -4.3]}, "notes_on_the_results": {"doubts": ["ωB97M-V's energy of TiI4 → TiI3 + I is 59 kJ/mol below CCSD(T)'s 280 (both electronic), so the main value is unsure."]}}, "SiHCl3": {"fastest_at_400_°C": "SiHCl3 → SiCl2 + HCl", "log10 of the calculated channels' forward rate per second at 200, 300 and 400 °C": {"ωB97M-V": [-18.0, -12.5, -8.6], "PBE0-D3(BJ)": [-16.2, -11.0, -7.4], "r²SCAN-D4": [-15.6, -10.5, -7.0], "ωB97M(2)": [-18.8, -13.1, -9.2], "CCSD(T)": [-18.4, -12.8, -8.9]}}, "H2": {"fastest_at_400_°C": "H2 → 2 H", "log10 of a ceiling on the calculated channels' forward rate per second at 200, 300 and 400 °C": {"ωB97M-V": [-39.8, -31.6, -25.8], "PBE0-D3(BJ)": [-38.0, -30.1, -24.5], "r²SCAN-D4": [-39.4, -31.3, -25.6], "ωB97M(2)": [-39.8, -31.6, -25.8], "CCSD(T)": [-40.2, -31.9, -26.1]}}}}, "simulated_growth": {"about": "Simulated every 25 °C. Growth is the metal's atoms a nm² in the last cycle, and counts from 0.15. It's unlimited, as in chemical vapour deposition, if it's over 30 or if a dose of the precursor by itself still deposits over a quarter as much after 200 to 1,900 s of it, on the shared steps, which lack any traps or routes that this cycle's add. That deposit may then still be changing, by tenfold or more. What one reactant deposits otherwise is named at about that share, and etching is a net loss of the metal. Such rates assume an endless supply of gas. Self-limited growth needn't be saturated, since the cycle may clear the residues that stop a reactant by itself. A window is where growth is self-limited, the metal's share of the deposit is within 9 at.% of the film's, the precursor doesn't go on depositing with its residues, and no foreign solid is named. One is named only if it's favoured at the end of every dose (in unlimited growth, of the precursor's), among the elements and the incomplete set of compounds, nearly all binary, that were calculated. The face also has to hold over one atom a nm² of each of its foreign elements, even if only in whole ligands, so a solid may be favoured within a window too. Of several, the one that gains most for each of its atoms is named, though another may be more stable. All four functionals put every checked deposition from a halide, a carbonyl or RuO4 too far uphill, by about half of its enthalpy's mean size, so a lack of growth, or etching, may be false even where they agree.", "doubt": "In RPBE the equations couldn't be integrated at some temperatures up to 400 °C, which count as giving no growth. In rev-vdW-DF2 at 275 to 400 °C a dose converts or removes nearly all of the main solid in the one layer within reach, so with a deeper reach it might go on.", "rev-vdW-DF2": {"outcomes": {"50 to 125 °C": "no growth of Ti5Si3, with solid TiCl3 favoured", "150 to 250 °C": "no growth of Ti5Si3", "275 to 650 °C": "etching; a dose converts or removes nearly all of the main solid within reach, so the amounts may depend on that assumed depth"}, "°C": [100, 150, 200, 250, 300, 350, 400], "Ti in a cycle": [0, 0, 0, -0.13, -3.2, -9.4, -9.4], "Si in a cycle": [0, 0, 0, -0.081, -1.9, -5.6, -5.6], "Ti from the precursor alone": [0, 0, 0, -0.005, -0.064, -0.021, "etches all within reach"], "at_250_°C_where_the_cycles_give_no_growth": {"left_on_each_nm2": {"H*": 3.6, "Cl*": 1.5, "SiCl2*": 0.98}}}, "r²SCAN+rVV10": {"outcomes": {"50 to 125 °C": "no growth of Ti5Si3, with solid TiCl3 favoured", "150 to 300 °C": "no growth of Ti5Si3", "325 to 350 °C": "etching", "375 to 650 °C": "etching; a dose converts or removes nearly all of the main solid within reach, so the amounts may depend on that assumed depth"}, "°C": [100, 150, 200, 250, 300, 350, 400], "Ti in a cycle": [0, -0.05, 0, 0.0095, -0.14, -5.7], "Si in a cycle": [0, 0.06, 0, 0.0097, -0.082, -3.4], "Ti from the precursor alone": [0, 0, 0, -0.0075, -0.098, "etches all within reach", "etches all within reach"], "still_changing_in_the_last_cycle": "150 °C", "at_300_°C_where_the_cycles_give_no_growth": {"most_limiting_step": "H2* → 2 H*, in the dose and purge of H2. Its barrier on the bare face is 0.10 eV. Made ten times faster both ways, it raises the growth a few cycles later from -0.14 to 0.42, the most of 43 tried that pile up no residue. Over the last 20 of 200 more cycles the mean growth is 0.42 with that haste, and -0.14 without."}}, "optB88-vdW": {"outcomes": {"50 to 175 °C": "no growth of Ti5Si3, with solid TiCl3 favoured", "200 to 225 °C": "no growth of Ti5Si3", "250 to 275 °C": "etching", "300 to 650 °C": "etching; a dose converts or removes nearly all of the main solid within reach, so the amounts may depend on that assumed depth"}, "°C": [100, 150, 200, 250, 300, 350, 400], "Ti in a cycle": [0, 0, -0.027, -0.63, -9.4, -9.4, -9.4], "Si in a cycle": [0, 0, -0.016, -0.38, -5.6, -5.6, -5.6], "Ti from the precursor alone": [0, 0, 0, -0.009, -0.031, "etches all within reach", "etches all within reach"], "at_225_°C_where_the_cycles_give_no_growth": {"left_on_each_nm2": {"H*": 3.4, "SiCl2*": 1.8, "I*": 1.7, "Cl*": 1.2}}}, "RPBE": {"outcomes": {"50 to 175 °C": "no growth of Ti5Si3", "200 to 250 °C": "etching", "275 °C": "etching; a dose converts or removes nearly all of the main solid within reach, so the amounts may depend on that assumed depth", "300 °C": "the equations couldn't be integrated", "325 to 650 °C": "etching; a dose converts or removes nearly all of the main solid within reach, so the amounts may depend on that assumed depth"}, "°C": [100, 150, 200, 250, 350, 400], "Ti in a cycle": [0, 0, -0.15, -2.3, -9.4, -9.4], "Si in a cycle": [0, 0, -0.091, -1.4, -5.6, -5.6], "Ti from the precursor alone": [0, 0, 0, "etches all within reach", "etches all within reach", "etches all within reach"], "at_175_°C_where_the_cycles_give_no_growth": {"left_on_each_nm2": {"Cl*": 2.8, "H*": 2.2, "I*": 2.0, "TiI3*": 0.14}}}, "rev-vdW-DF2, if every adsorbate crowds every other": {"50 to 175 °C": "no growth of Ti5Si3, with solid TiCl3 favoured", "200 to 250 °C": "no growth of Ti5Si3", "275 to 300 °C": "etching", "325 to 650 °C": "etching; a dose converts or removes nearly all of the main solid within reach, so the amounts may depend on that assumed depth"}, "rev-vdW-DF2, if a metal atom can join or leave the film with one halogen, as at a kink": {"50 to 100 °C": "no growth of Ti5Si3, with solid TiCl3 favoured", "125 to 225 °C": "no growth of Ti5Si3", "250 °C": "etching", "275 to 650 °C": "etching; a dose converts or removes nearly all of the main solid within reach, so the amounts may depend on that assumed depth"}}, "one_simulated_cycle": {"about": "Cycle 3 of rev-vdW-DF2's simulation at 400 °C, on each nm². Only the largest amounts are given.", "doses": [{"dose": "TiI4", "gases_given_off_less_taken_up": {"TiI4(g)": -3.5, "TiI3(g)": 2.8, "I2(g)": 0.27, "TiCl4(g)": 0.081}, "left_after_its_purge": {"TiI3*": 2.4, "H*": 2.1, "Cl*": 1.9, "TiCl3*": 0.88}, "change_in_solids": {"Ti5Si3(s)": -1.9, "TiSi(s)": 1.1, "Ti5Si4(s)": 1.1}}, {"dose": "SiHCl3", "gases_given_off_less_taken_up": {"SiHCl3(g)": -520, "SiCl4(g)": 230, "SiH2Cl2(g)": 170, "SiCl2(g)": 120, "H2(g)": 92, "TiCl4(g)": 10, "SiCl3I(g)": 5.1}, "left_after_its_purge": {"Cl*": 4.9, "H*": 2.1, "I*": 2.1}, "change_in_solids": {"TiSi(s)": -1.1, "Ti5Si4(s)": -1.1}}, {"dose": "H2", "gases_given_off_less_taken_up": {}, "left_after_its_purge": {"Cl*": 4.9, "H*": 2.1, "I*": 2.1}, "change_in_solids": {}}]}, "simulated_window_up_to_400_°C": {"rev-vdW-DF2": "none", "r²SCAN+rVV10": "none", "optB88-vdW": "none", "RPBE": "none", "agreement": "No functional has one.", "rev-vdW-DF2, if every adsorbate crowds every other": "none", "rev-vdW-DF2, if the steps whose tops weren't found have no barrier": "none", "rev-vdW-DF2, if a metal atom can join or leave the film with one halogen, as at a kink": "none"}}